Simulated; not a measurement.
{"formula": "Ba4Au3Bi", "space_group": "I4/mmm", "property": "orbital make-up of the electronic states", "method": {"name": "r²SCAN, with Löwdin's projections of the states", "program": "our DFT code", "known_error": "In our tests on 61 crystals, our DFT code and VASP agreed within 0.05 eV on a centre and 1 point on a share nine times in ten, but another choice of orbitals often changes a share by 10 to 60% of itself, and typically moves a centre by 0.1 eV, or by 0.3 for an early metal's d and 0.7 for a metal's p."}, "notes": ["Our DFT code projects the states on free atoms' orbitals, made orthogonal by Löwdin's method, and our own script averages over energy, so counts and shares are approximate.", "A shell's centre is the mean energy of the middle 80% of its filled states, over all its element's atoms, and its marks are the means around their 10% and 90% points. Its count includes its share of the bonds, so a formally empty shell has one too.", "Energies are from the Fermi level, and states are counted down to −12 eV, or −17 for Ba 5p, Bi 6s and Bi 6p. A shell may have gaps between its marks, so its centre is a mean and needn't be a level. Weight in a distant band can pull a mark far out, and the centre too.", "Densities of states are of both spins, and are converged to about 5%, except beside narrow peaks and in dips. Those at the Fermi level are averaged over about 0.1 eV, so beside a steep edge they take in its tail.", "The rest of the states lies in shells that aren't named, such as most elements' outer s, or in no orbital, as between the atoms. Most metals' empty p shells aren't projected on, so their neighbours' counts and shares take in part of that weight.", "The empty d shell of Ba is projected on for the shares, and not for the counts.", "The d shell of Ba is wide enough to take in part of the neighbours' states, so its weight at the Fermi level can be too high.", "These states are calculated without spin–orbit coupling, which would split Au 5d, Ba 5p and Bi 6p."], "values": {"filled_shells": {"Ba 5p": {"electrons_per_atom": 6.0, "centre_eV": -14.4, "lower_mark_eV": -14.7, "upper_mark_eV": -14.1}, "Au 5d": {"electrons_per_atom": 9.9, "centre_eV": -4.4, "lower_mark_eV": -4.7, "upper_mark_eV": -4.1}, "Bi 6s": {"electrons_per_atom": 1.8, "centre_eV": -10.42, "lower_mark_eV": -11.1, "upper_mark_eV": -10.0}, "Bi 6p": {"electrons_per_atom": 4.8, "centre_eV": -1.8, "lower_mark_eV": -3.5, "upper_mark_eV": -1.2}}, "states_at_the_fermi_level_per_eV_per_atom": 0.67, "mean_states_per_eV_per_atom_in_ranges_from_the_fermi_level": {"−1.5 to 0 eV": 0.31, "−0.3 to 0 eV": 0.65, "0 to 0.3 eV": 0.78, "0 to 1.5 eV": 0.76}, "shares_at_the_fermi_level_percent": {"Ba 5d": 60, "Bi 6p": 7, "Au 5d": 2, "the rest": 30}, "states_at_the_fermi_level_per_eV_per_atom_of_its_element": {"Ba 5d": 0.81, "Au 5d": 0.039, "Bi 6s": 0.021, "Bi 6p": 0.39}}, "structure": {"cell": {"a": 5.783, "c": 16.391}, "sites": [["Ba", "8g", 0, 0.5, 0.1285], ["Au", "2a", 0, 0, 0], ["Au", "4e", 0, 0, 0.2447], ["Bi", "2b", 0, 0, 0.5]], "relaxed_in": "r²SCAN", "starting_structure": "a calculated one from the Alexandria database"}, "ground_state": {"method": "r²SCAN", "program": "our DFT code", "energy_above_hull_meV_per_atom": 67, "magnetic_order": "none"}, "notes_on_the_results": {"notes": ["Within 1.5 eV of the Fermi level the density of states, per eV and atom and averaged over about 0.1 eV, is highest (1.40) at +1.15 eV. It stays above half of that from +0.88 to +1.33 eV. Unaveraged, it is under 0.002, as in a gap or a very light band, from about −0.93 to −0.68 eV."]}, "run_times": {"this_property": ["Our DFT code, r²SCAN single point with density of states, 2 runs (8 atoms, 7×7×7 k-mesh, 12×12×12 k-mesh for the density of states): 25 to 29 s each on 16 vCPUs (AMD EPYC).", "Of these, the runs added for the analysis of the shells (methods run: r²SCAN) used 6.7 vCPU-minutes.", "Of these, the runs added for the analysis of the Fermi level (methods run: r²SCAN) used 7.7 vCPU-minutes.", "A calculation may also rest on runs that weren't added for it."]}}